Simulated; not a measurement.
{"series": "Ions by the loss of H from GeH2(OH)ₙ, in the gas", "what_changes": "the number of OH ligands, n", "about": "These values are gathered from the members' own records, and the series may have further members that aren't given here. A pair of members is compared in the methods that have both. The methods disagree on it if two put it in opposite orders, each by more than any stated margin, and it's otherwise too close to tell if one is within that margin. Signs are counted likewise. A percentage is null where the mean size is within the margin. Agreement between methods doesn't show that they're right.", "quantities": [{"quantity": "the threshold at 0 K of dissociative attachment, with the electron on what is lost, in eV", "methods_and_checks": ["A threshold is the least energy that an electron has to bring for the parts at rest, with no barrier or resonance calculated, and a negative one means that the step gives out energy. Single points in PySCF, in a triple-zeta basis with diffuse functions (quadruple zeta for CCSD(T)), on ωB97X-D3(BJ) structures, with a shared spin–orbit shift and, unless the value is vertical, zero-point energy. A member may never have been made. Each ion has the lowest form that any start reached. Other isomers weren't searched for, and may lie lower. Thresholds of attachment aren't checked against measurements."], "members": [{"member": "e⁻ + GeH2 → GeH + H⁻", "ωB97M-V": 2.14, "PBE0-D3(BJ)": 2.23, "r²SCAN-D4": 2.17, "B2GP-PLYP-D3(BJ)": 2.33, "CCSD(T)": 2.2}, {"member": "e⁻ + GeH2(OH) → GeH(OH) + H⁻", "ωB97M-V": 0.97, "PBE0-D3(BJ)": 1.23, "r²SCAN-D4": 1.25, "B2GP-PLYP-D3(BJ)": 1.24, "CCSD(T)": 1.06}, {"member": "e⁻ + GeH2(OH)2 → GeH(OH)2 + H⁻", "ωB97M-V": 2.7, "PBE0-D3(BJ)": 2.77, "r²SCAN-D4": 2.66, "B2GP-PLYP-D3(BJ)": 2.94, "CCSD(T)": 2.85}], "agreement": {"margin": 0.05, "all methods": {"on_each_member's_sign": {"agree": 3, "disagree": 0}, "on_each_pair's_order": {"agree": 3, "disagree": 0}}, "PBE0-D3(BJ) against ωB97M-V": {"on_each_member's_sign": {"agree": 3, "disagree": 0}, "on_each_pair's_order": {"agree": 3, "disagree": 0}, "mean_difference": 0.14, "mean_absolute_difference_as_percent_of_the_mean_size": 7.2, "mean_absolute_difference_in_changes_between_members_as_percent_of_their_mean_size": 11.0}, "r²SCAN-D4 against ωB97M-V": {"on_each_member's_sign": {"agree": 3, "disagree": 0}, "on_each_pair's_order": {"agree": 3, "disagree": 0}, "mean_difference": 0.09, "mean_absolute_difference_as_percent_of_the_mean_size": 6.0, "mean_absolute_difference_in_changes_between_members_as_percent_of_their_mean_size": 18.5}, "B2GP-PLYP-D3(BJ) against ωB97M-V": {"on_each_member's_sign": {"agree": 3, "disagree": 0}, "on_each_pair's_order": {"agree": 3, "disagree": 0}, "mean_difference": 0.233, "mean_absolute_difference_as_percent_of_the_mean_size": 12.0, "mean_absolute_difference_in_changes_between_members_as_percent_of_their_mean_size": 4.6}, "CCSD(T) against ωB97M-V": {"on_each_member's_sign": {"agree": 3, "disagree": 0}, "on_each_pair's_order": {"agree": 3, "disagree": 0}, "mean_difference": 0.1, "mean_absolute_difference_as_percent_of_the_mean_size": 5.2, "mean_absolute_difference_in_changes_between_members_as_percent_of_their_mean_size": 5.2}}}, {"quantity": "the threshold at 0 K of dissociative ionisation, in eV", "methods_and_checks": ["A threshold is the least energy that an electron has to bring for the parts at rest, with no barrier or resonance calculated, and a negative one means that the step gives out energy. Single points in PySCF, in a triple-zeta basis with diffuse functions (quadruple zeta for CCSD(T)), on ωB97X-D3(BJ) structures, with a shared spin–orbit shift and, unless the value is vertical, zero-point energy. A member may never have been made. Each ion has the lowest form that any start reached. Other isomers weren't searched for, and may lie lower. The check that follows covers only the members that are marked as within it. On 16 measured thresholds of dissociative ionisation (of halomethanes, three hydrides and three carbonyls), ωB97M-V is off by a mean of 0.25 eV (2.1%), which passes the limit of 3% that was set beforehand, as do its trends."], "members": [{"member": "e⁻ + GeH2 → GeH⁺ + H + 2 e⁻", "ωB97M-V": 10.58, "PBE0-D3(BJ)": 10.65, "r²SCAN-D4": 10.84, "B2GP-PLYP-D3(BJ)": 10.57, "CCSD(T)": 10.69}, {"member": "e⁻ + GeH2(OH) → GeH(OH)⁺ + H + 2 e⁻", "ωB97M-V": 10.74, "PBE0-D3(BJ)": 10.75, "r²SCAN-D4": 10.83, "B2GP-PLYP-D3(BJ)": 10.72, "CCSD(T)": 10.88}, {"member": "e⁻ + GeH2(OH)2 → GeH(OH)2⁺ + H + 2 e⁻", "ωB97M-V": 10.91, "PBE0-D3(BJ)": 10.85, "r²SCAN-D4": 10.91, "B2GP-PLYP-D3(BJ)": 10.86, "CCSD(T)": 10.99}], "agreement": {"margin": 0.05, "all methods": {"on_each_member's_sign": {"agree": 3, "disagree": 0}, "on_each_pair's_order": {"agree": 2, "disagree": 0, "too_close_to_tell": 1}}, "PBE0-D3(BJ) against ωB97M-V": {"on_each_member's_sign": {"agree": 3, "disagree": 0}, "on_each_pair's_order": {"agree": 3, "disagree": 0}, "mean_difference": 0.00667, "mean_absolute_difference_as_percent_of_the_mean_size": 0.4, "mean_absolute_difference_in_changes_between_members_as_percent_of_their_mean_size": 39.4}, "r²SCAN-D4 against ωB97M-V": {"on_each_member's_sign": {"agree": 3, "disagree": 0}, "on_each_pair's_order": {"agree": 2, "disagree": 0, "too_close_to_tell": 1}, "mean_difference": 0.117, "mean_absolute_difference_as_percent_of_the_mean_size": 1.1, "mean_absolute_difference_in_changes_between_members_as_percent_of_their_mean_size": 78.8}, "B2GP-PLYP-D3(BJ) against ωB97M-V": {"on_each_member's_sign": {"agree": 3, "disagree": 0}, "on_each_pair's_order": {"agree": 3, "disagree": 0}, "mean_difference": -0.0267, "mean_absolute_difference_as_percent_of_the_mean_size": 0.2, "mean_absolute_difference_in_changes_between_members_as_percent_of_their_mean_size": 12.1}, "CCSD(T) against ωB97M-V": {"on_each_member's_sign": {"agree": 3, "disagree": 0}, "on_each_pair's_order": {"agree": 3, "disagree": 0}, "mean_difference": 0.11, "mean_absolute_difference_as_percent_of_the_mean_size": 1.0, "mean_absolute_difference_in_changes_between_members_as_percent_of_their_mean_size": 18.2}}}, {"quantity": "the threshold at 0 K of dissociative attachment, with the electron on what remains, in eV", "methods_and_checks": ["A threshold is the least energy that an electron has to bring for the parts at rest, with no barrier or resonance calculated, and a negative one means that the step gives out energy. Single points in PySCF, in a triple-zeta basis with diffuse functions (quadruple zeta for CCSD(T)), on ωB97X-D3(BJ) structures, with a shared spin–orbit shift and, unless the value is vertical, zero-point energy. A member may never have been made. Each ion has the lowest form that any start reached. Other isomers weren't searched for, and may lie lower. Thresholds of attachment aren't checked against measurements."], "members": [{"member": "e⁻ + GeH2 → GeH⁻ + H", "ωB97M-V": 1.84, "PBE0-D3(BJ)": 1.59, "r²SCAN-D4": 1.5, "B2GP-PLYP-D3(BJ)": 1.76, "CCSD(T)": 1.77}, {"member": "e⁻ + GeH2(OH) → GeH(OH)⁻ + H", "ωB97M-V": 1.21, "PBE0-D3(BJ)": 1.18, "r²SCAN-D4": 1.21, "B2GP-PLYP-D3(BJ)": 1.23, "CCSD(T)": 1.24}, {"member": "e⁻ + GeH2(OH)2 → GeH(OH)2⁻ + H", "ωB97M-V": 1.51, "PBE0-D3(BJ)": 1.53, "r²SCAN-D4": 1.54, "B2GP-PLYP-D3(BJ)": 1.58, "CCSD(T)": 1.63}], "agreement": {"margin": 0.05, "all methods": {"on_each_member's_sign": {"agree": 3, "disagree": 0}, "on_each_pair's_order": {"agree": 2, "disagree": 0, "too_close_to_tell": 1}}, "PBE0-D3(BJ) against ωB97M-V": {"on_each_member's_sign": {"agree": 3, "disagree": 0}, "on_each_pair's_order": {"agree": 3, "disagree": 0}, "mean_difference": -0.0867, "mean_absolute_difference_as_percent_of_the_mean_size": 6.6, "mean_absolute_difference_in_changes_between_members_as_percent_of_their_mean_size": 42.9}, "r²SCAN-D4 against ωB97M-V": {"on_each_member's_sign": {"agree": 3, "disagree": 0}, "on_each_pair's_order": {"agree": 2, "disagree": 0, "too_close_to_tell": 1}, "mean_difference": -0.103, "mean_absolute_difference_as_percent_of_the_mean_size": 8.1, "mean_absolute_difference_in_changes_between_members_as_percent_of_their_mean_size": 58.7}, "B2GP-PLYP-D3(BJ) against ωB97M-V": {"on_each_member's_sign": {"agree": 3, "disagree": 0}, "on_each_pair's_order": {"agree": 3, "disagree": 0}, "mean_difference": 0.00333, "mean_absolute_difference_as_percent_of_the_mean_size": 3.7, "mean_absolute_difference_in_changes_between_members_as_percent_of_their_mean_size": 23.8}, "CCSD(T) against ωB97M-V": {"on_each_member's_sign": {"agree": 3, "disagree": 0}, "on_each_pair's_order": {"agree": 3, "disagree": 0}, "mean_difference": 0.0267, "mean_absolute_difference_as_percent_of_the_mean_size": 4.8, "mean_absolute_difference_in_changes_between_members_as_percent_of_their_mean_size": 30.2}}}]}